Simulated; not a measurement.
{"formula": "Ba2MgAg4Al3", "space_group": "P-4m2", "property": "relaxed structure and formation energy", "method": {"name": "r²SCAN", "program": "dft", "known_error": "On alloys and other crystals with few anions or none in our tests, it missed measured formation enthalpies by 0.05 eV per atom and volumes by 1.5% on average. Its competing phases and elements may have used any of our builds. Put on one zero, their energies agreed within 0.13 meV per atom in nine of ten, but about one magnetic run in fifty ended in another state."}, "notes": ["A learned potential took the relaxation's first steps, and DFT finished it. No distortion of lower symmetry was looked for, except any that an order of spins or orbitals brings, so the crystal may be unstable against one.", "The hull is built from a list of measured and predicted phases of these elements, in the same method. Most of those were relaxed by a learned potential and then loosely by DFT, which in a few left the potential's cell as it was.", "In our tests the cohesive energies of 22 transition metals missed by 0.4 eV per atom on average, and a compound carries its elements' errors in proportion.", "The states at the Fermi level are averaged over about 0.1 eV.", "A label such as Ag1 counts that element's sites, in the structure's order.", "The formation energy is relative to bcc Ba, hcp Mg, fcc Ag and fcc Al.", "Our list of phases has no other structure of this formula, so none was compared."], "values": {"formation_energy_eV_per_atom": -0.211, "energy_above_hull_meV_per_atom": 73, "cohesive_energy_eV_per_atom": 3.02, "band_gap_eV": 0.0, "states_at_fermi_level_per_eV_per_atom": 0.73, "unenhanced_sommerfeld_coefficient_mJ_per_K2_per_mol_of_atoms": 1.72, "density_g_per_cm3": 5.54, "volume_Å3_per_atom": 24.31, "magnetic_order": "none", "dimensions_of_bonding": 3, "is_polar": false, "nearest_neighbours_Å": {"Ag–Al": 2.68, "Mg–Ag": 2.77, "Ba–Ag": 3.53}, "neighbours": {"Ba": "8 Ag (4 at 3.53 and 4 at 3.63 Å), 2 Mg at 3.61 Å and 7 Al (2 at 3.61, 4 at 3.66 and 1 at 3.81 Å)", "Mg": "4 Ag at 2.77 Å, 4 Al at 3.38 Å and 4 Ba at 3.61 Å", "Ag1 and Ag2": "4 Al at 2.68 Å, 4 Ag at 3.38 Å and 4 Ba at 3.53 Å", "Ag3": "3 Al (1 at 2.69 and 2 at 2.77 Å), 2 Mg at 2.77 Å and 4 Ba at 3.63 Å", "Al1": "4 Ag at 2.77 Å, 4 Mg at 3.38 Å and 4 Ba at 3.61 Å", "Al2": "5 Ag (4 at 2.68 and 1 at 2.69 Å) and 5 Ba (4 at 3.66 and 1 at 3.81 Å)"}, "lowest_mixture_of_other_formulas": [{"formula": "Ba2Ag5Al5", "space_group": "Amm2", "share_of_atoms": 0.48, "formation_energy_eV_per_atom": -0.306, "structure_is_from": "the Materials Project"}, {"formula": "MgAg", "space_group": "Pm-3m", "share_of_atoms": 0.2, "formation_energy_eV_per_atom": -0.211, "structure_is_from": "the Materials Project"}, {"formula": "Ba7Al10", "space_group": "R-3m", "share_of_atoms": 0.17, "formation_energy_eV_per_atom": -0.299, "structure_is_from": "the Materials Project"}, {"formula": "BaAg2", "space_group": "P6/mmm", "share_of_atoms": 0.15, "formation_energy_eV_per_atom": -0.291, "structure_is_from": "the Materials Project"}], "energy_above_that_mixture_meV_per_atom": 73}, "structure": {"cell": {"a": 4.787, "c": 10.607}, "sites": [["Ba", "2g", 0, 0.5, 0.2554], ["Mg", "1a", 0, 0, 0], ["Ag", "1c", 0.5, 0.5, 0.5], ["Ag", "1d", 0, 0, 0.5], ["Ag", "2g", 0, 0.5, 0.8684], ["Al", "1b", 0.5, 0.5, 0], ["Al", "2g", 0, 0.5, 0.6146]], "relaxed_in": "r²SCAN", "before_relaxation": {"source": "a calculated one from the Alexandria database", "space_group": "P-4m2", "cell": {"a": 4.651, "c": 11.461}, "sites": [["Ba", "2g", 0, 0.5, 0.2572], ["Mg", "1a", 0, 0, 0], ["Ag", "1c", 0.5, 0.5, 0.5], ["Ag", "1d", 0, 0, 0.5], ["Ag", "2g", 0, 0.5, 0.8627], ["Al", "1b", 0.5, 0.5, 0], ["Al", "2g", 0, 0.5, 0.6174]]}}, "notes_on_the_results": {"notes": ["The BaAg₂ in the mixture lies 7 meV per atom below a measured form, which is in space group Imma (COD 2009180).", "No lower state came from starting with parallel spins."]}, "run_times": {"relaxation_and_ground_state": ["The learned potential PET-MAD, first guess at the structure, which DFT may not use (10 atoms): 11 s on 4 vCPUs (AMD EPYC).", "r²SCAN single point, 5 runs (10 atoms): from 9 s (128 k-points, light settings) to 29 s (75 k-points, spin-polarised) on 4 vCPUs (AMD EPYC), summing to 1.8 min.", "r²SCAN relaxation (10 atoms, 192 k-points, 7 steps): 13 s on 16 vCPUs (AMD EPYC).", "r²SCAN single point with band energies (10 atoms, 192 k-points, bands at 121 k-points): 18 s on 16 vCPUs (AMD EPYC).", "Together these used 16 vCPU-minutes."]}}